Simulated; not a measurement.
{"series": "Si(CH3)(OCH(CH2N(CH3)2)(CH3))*, on the clean faces of conductors", "what_changes": "the face", "about": "These values are gathered from the members' own records, and the series may have further members that aren't given here. A pair of members is compared in the methods that have both. The methods disagree on it if two put it in opposite orders, each by more than any stated margin, and it's otherwise too close to tell if one is within that margin. Signs are counted likewise. A percentage is null where the mean size is within the margin. Agreement between methods doesn't show that they're right.", "quantities": [{"quantity": "the energy of 6 CH4(g) + SiH4(g) + H2O(g) + NH3(g) → Si(CH3)(OCH(CH2N(CH3)2)(CH3))* + 9 H2(g), in eV", "methods_and_checks": ["Plane-wave PAW DFT. rev-vdW-DF2 made the structures and vibrations, from starts that learned potentials proposed, and r²SCAN+rVV10, optB88-vdW and RPBE are single points on those structures. optB88-vdW is close kin to rev-vdW-DF2, so their agreement shows little, and RPBE has no dispersion, so it binds large fragments too weakly. A star marks what is adsorbed. Each fragment is alone in its cell on a clean face, where a film that grows is crowded and rough. Energies are electronic, with no zero-point energy unless they say so. Against 9 binding energies of H, O and small molecules on Ru, Rh and Ir, derived from measurements, the mean absolute error was 0.33 eV (29% of the mean size) in rev-vdW-DF2, 0.49 (43%) in r²SCAN+rVV10, 0.33 (29%) in optB88-vdW and 0.29 (25%) in RPBE. In rev-vdW-DF2, all of them were too strong. RPBE's error is mostly that of NH₃ and two alkanes, which it binds too weakly or not at all. In rev-vdW-DF2, 7 differences between them of over 0.2 eV (0.61 on average) were 25% off, and 100% had the right sign. So rev-vdW-DF2 missed our pass mark (0.2 eV and 25%, with differences under 50% off and 85% right in sign). Trends between faces are barely tested. No measured case had a halogen, a precursor or a large ligand, or was on Mo or a compound."], "members": [{"member": "Cu(111)", "rev-vdW-DF2": 2.98, "r²SCAN+rVV10": 3.2, "optB88-vdW": 2.81, "RPBE": 6.16}, {"member": "Ni(111)", "rev-vdW-DF2": 1.81, "r²SCAN+rVV10": 2.21, "optB88-vdW": 1.65, "RPBE": 5.26}], "agreement": {"margin": 0.05, "all methods but RPBE": {"on_each_member's_sign": {"agree": 2, "disagree": 0}, "on_each_pair's_order": {"agree": 1, "disagree": 0}}, "all methods": {"on_each_member's_sign": {"agree": 2, "disagree": 0}, "on_each_pair's_order": {"agree": 1, "disagree": 0}}, "r²SCAN+rVV10 against rev-vdW-DF2": {"on_each_member's_sign": {"agree": 2, "disagree": 0}, "on_each_pair's_order": {"agree": 1, "disagree": 0}, "mean_difference": 0.31, "mean_absolute_difference_as_percent_of_the_mean_size": 12.9, "mean_absolute_difference_in_changes_between_members_as_percent_of_their_mean_size": 15.4}, "optB88-vdW against rev-vdW-DF2": {"on_each_member's_sign": {"agree": 2, "disagree": 0}, "on_each_pair's_order": {"agree": 1, "disagree": 0}, "mean_difference": -0.165, "mean_absolute_difference_as_percent_of_the_mean_size": 6.9, "mean_absolute_difference_in_changes_between_members_as_percent_of_their_mean_size": 0.9}, "RPBE against rev-vdW-DF2": {"on_each_member's_sign": {"agree": 2, "disagree": 0}, "on_each_pair's_order": {"agree": 1, "disagree": 0}, "mean_difference": 3.31, "mean_absolute_difference_as_percent_of_the_mean_size": 138.4, "mean_absolute_difference_in_changes_between_members_as_percent_of_their_mean_size": 23.1}}}]}